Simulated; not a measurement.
{"formula": "BaAg2MnV2O8", "space_group": "P-3", "property": "lattice thermal conductivity", "of": {"temperature_K": 300}, "method": {"name": "harmonic phonons by finite displacements in r²SCAN+U", "program": "Our DFT code for the forces and phonopy 4.13 for the interpolation, with our own scripts for the force constants and sums", "known_error": "In our tests of r²SCAN, 11 of 136 crystals with a measured structure had an imaginary mode, and in 7 crystals whose lowest mode was at 20i to 73i cm⁻¹, VASP's lay within 9 cm⁻¹ of it."}, "notes": ["The remaining notes are on the crystal's structure and ground state.", "In our tests on oxides, the gap in r²SCAN with a U missed measured ones by 0.5 eV on average, and was about as often too wide as too narrow.", "r²SCAN+U can choose the wrong magnetic order, or give one to a crystal that really has none."], "caution": "Some of these results are doubtful; see the notes after them.", "values": {"conductivity_W_per_m_K": null}, "structure": {"cell": {"a": 5.557, "c": 7.286}, "sites": [["Ag", "2d", "1/3", "2/3", 0.3183], ["Ba", "1a", 0, 0, 0], ["Mn", "1b", 0, 0, 0.5], ["V", "2d", "1/3", "2/3", 0.7548], ["O", "2d", "1/3", "2/3", 0.9848], ["O", "6g", 0.0866, 0.3366, 0.6821]], "relaxed_in": "r²SCAN+U (U = 1.7 eV on Mn and 1 eV on V)", "starting_structure": "a measured one from the Crystallography Open Database"}, "ground_state": {"method": "r²SCAN+U", "program": "our DFT code", "energy_above_hull_meV_per_atom": 8, "magnetic_order": "ferromagnetic", "kind_of_order_is_decided_in_this_method": false}, "notes_on_the_results": {"notes": ["No conductivity was calculated, since the Boltzmann equation needs every phonon to be real.", "There are imaginary modes at 1 of the 4 wavevectors that were calculated. The lowest calculated mode is 24i cm⁻¹ at A. It has 51% of its kinetic energy on Ba, 31% on O and 15% on Ag, and moves the atoms mostly perpendicular to c. So the crystal would probably distort at 0 K, unless zero-point motion prevents it. Heat can make such a structure stable, which harmonic phonons can't show.", "The remaining notes are on the crystal's structure and ground state.", "The magnetic order is undecided, since the lowest states are too close to rank with confidence.", "The gap depends on the order: in r²SCAN+U and on the same k-points, another state, with opposed spins and no net moment, has a gap that is 0.06 eV wider."]}, "run_times": {"this_property": ["Our DFT code, r²SCAN+U single point (14 atoms, 96 k-points, spin-polarised): 30 s on 4 vCPUs (AMD EPYC).", "Our DFT code, r²SCAN+U single point, 68 runs (spin-polarised): from 17 s (14 atoms, 96 k-points) to 59 s (28 atoms, 48 k-points) on 16 vCPUs (AMD EPYC), summing to 41 min.", "Our DFT code, PBEsol+U single point, 2 runs (14 atoms, spin-polarised): 6 s (4×4×4 k-mesh) and 14 s (192 k-points) on 4 vCPUs (AMD EPYC).", "Our DFT code, PBEsol+U relaxation (14 atoms, 4×4×4 k-mesh, spin-polarised, 6 steps): 15 s on 16 vCPUs (Intel Xeon).", "Our DFT code, PBEsol+U single point with band energies, 2 runs (14 atoms, 192 k-points, spin-polarised): 11 s (bands at 52 k-points) and 11 s (bands at 42 k-points) on 16 vCPUs (AMD EPYC).", "Our DFT code, PBEsol+U single point with band energies (14 atoms, 192 k-points, bands at 19 k-points, spin-polarised): 14 s on 4 vCPUs (AMD EPYC).", "Our DFT code, PBEsol+U DFPT permittivity and Born charges with their ground state (14 atoms, 81 k-points, 160-point k-mesh for the field's response in a reduced basis, spin-polarised): 3.0 min on 16 vCPUs (AMD EPYC).", "phonopy, phonon spectrum and thermal properties from given force constants (14 atoms): 17 s on 4 vCPUs (Intel Xeon).", "phonopy, phonon density of states from given force constants (14 atoms): 8 s on 4 vCPUs (Intel Xeon).", "Together these used 12 vCPU-hours."]}}